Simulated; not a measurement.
{"material": "perovskite BaTiO₃ with 4 Sr for Ba and 4 Zr for Ti in 8 formula units, with its cations in a quasi-random order, stress-free", "wanted": "its permittivity, soft modes and gap, as a capacitor's dielectric", "series": ["perovskite BaTiO₃ with n times 1 Sr for Ba and 1 Zr for Ti, with its cations in a quasi-random order, stress-free: the share changes", "perovskite BaTiO₃ with 4 M for Ba and 4 Zr for Ti in 8 formula units, with its cations in a quasi-random order, stress-free: M changes", "perovskite BaTiO₃ with 4 Sr for Ba and 4 M for Ti in 8 formula units, with its cations in a quasi-random order, stress-free: M changes", "perovskite BaTiO₃ with 4 Sr for Ba in 8 formula units, made neutral, with its cations in a quasi-random order, stress-free: what makes it neutral changes", "perovskite ATiO₃ with 4 Sr for A and 4 Zr for Ti in 8 formula units, with its cations in a quasi-random order, stress-free: A changes"], "method": "Plane-wave PAW DFT in VASP 6.6.1 (a patched build, r10), at 0 K and without spin, in a neutral periodic cell, Ba₄Sr₄Ti₄Zr₄O₂₄. It has a cutoff of 600 eV, mostly the GW potentials, a correction for Pulay stress, and 8 k-points, moved a quarter of a step off Γ. Its cations' order is the one in that cell whose pair correlations are nearest to a random alloy's. The learned potential PET-MAD searched for distortions from 34 shaken starts, and PBEsol relaxed its lowest 3 minima and went on from the lowest. As the cell repeats, its added Sr and Zr atoms form an endless network of sites under 4 Å apart. Each functional relaxed the atoms and the lattice itself, and went on downhill wherever a vibration at Γ was unstable, alone or with a strain, whose stiffness was taken from the learned potential. So only distortions with this cell's period were tried. Force constants are by central differences: along all 117 directions in PBEsol, and along the soft and polar ones (20 in r²SCAN+rVV10 and 22 in the LDA) in the others, with PBEsol's between the rest. Optical permittivities and Born charges are by perturbation theory, which VASP doesn't have for meta-GGAs. So each permittivity that is labelled r²SCAN+rVV10 has that functional's structure and forces, but PBEsol's optical part and Born charges on that structure. For fields of 1 MV/cm, the atoms are relaxed at fixed strain under the field's forces on their zero-field Born charges, with the symmetry that the field leaves. Gaps are on a finer mesh through Γ. A hybrid's is for the r²SCAN+rVV10 structure, as PBEsol's gap there plus the hybrid's change from it on a coarse mesh. The dielectric-dependent hybrid is PBE0 with its share of exact exchange set to 1 over PBEsol's mean optical permittivity there.", "definitions": "Permittivities are relative and at fixed strain, for one domain with classical ions at 0 K, and have no part from moving walls, hopping defects or carriers. a, b and c are the conventional axes of the ideal perovskite structure, as this cell deforms them. Where it shears them, values along a, b and c are along the three perpendicular directions that lie nearest to them. A mean is a third of the trace. A numerical range is for every force constant being 0.1 eV/Å² stiffer or softer, and a permittivity is given as over a value where a direction that carries a dipole is too flat to resolve. The permittivity between two fields is the change in electric displacement over the change in field, each applied to the relaxed cell. An axis's soft mode is the lowest transverse vibration that gives at least a tenth of the ions' permittivity along it, or else the one that gives most. Where several give about a tenth, a slight change in the forces can change which that is. A negative frequency is an imaginary one. A polar distortion is one that allows a polarisation which the ions on their ideal sites wouldn't, and may be only a dopant's off-centring. Shifts are from the nearest ideal sites, less the anions' mean shift. Their polarisation has no part from the electrons, and includes that of the atoms that move around a dopant or vacancy, which isn't ferroelectricity. Space groups hold within 0.012 Å, and coordinations are Hoppe's effective ones. A cell's framework is the bonds of the cations on Ti's sites, up to 1.3 times each one's mean length. The cell counts as its phase while it keeps most of the ideal framework's bonds, gains few others, and keeps roughly its shape, so it may be tilted, distorted, or rebuilt around a dopant.", "known_errors": ["Against measurements, where the first method is judged by marks that were set beforehand. In these checks alone, a cell with any polar distortion counts as having a 1/ε of 0, since none of the measured crystals is ferroelectric.", "1/ε of titanates and KTaO₃ at room temperature, in r²SCAN+rVV10, PBEsol and the LDA: 5 values are off by a mean 46%, 61% and 32%, or with signs −43%, −61% and −12% (mark 20%). That misses. Scored again afterwards, with each polar cell's own permittivity: 5 values are off by a mean 36%, 42% and 32%, or with signs −33%, −41% and −12%.", "1/ε of rutile, titanates and BaZrO₃ under 50 K, in r²SCAN+rVV10, PBEsol and the LDA: 6 values are off by a mean 32%, 49% and 31%, or with signs −27%, −49% and −2.7% (mark 20%). That misses.", "1/ε between undoped oxides or their axes, in r²SCAN+rVV10, PBEsol and the LDA: 20 changes are off by 23%, 24% and 26% of their mean size (mark 50%); the sign is right in 20, 20 and 20 of 20 (mark 80%). That passes. Scored again afterwards, with each polar cell's own permittivity: 20 changes are off by 24%, 26% and 26% of their mean size; the sign is right in 20, 19 and 20 of 20.", "1/ε with doping or alloying, in rutile, perovskites and MgO, where Al in rutile has only a sign, in r²SCAN+rVV10, PBEsol and the LDA: 7 changes are off by 132%, 122% and 136% of their mean size (mark 50%); the sign is right in 8, 5 and 7 of 10 (mark 80%). That misses. Scored again afterwards, with each polar cell's own permittivity: 7 changes are off by 62%, 72% and 63% of their mean size; the sign is right in 8, 6 and 7 of 10.", "Whether a crystal, alloy or strained film is ferroelectric when cold, in r²SCAN+rVV10, PBEsol and the LDA: it's right in 17, 15 and 17 of 19 (mark 80%). That passes.", "SrTiO₃'s permittivity between ±1 MV/cm at room temperature, from a fit that is probably extrapolated, and which of two directions in rutile a field lowers more, in r²SCAN+rVV10, PBEsol and the LDA: 1 value is off by 39%, 54% and 17%, or with signs 39%, 54% and 17% (mark 30%); the sign is right in 1, 1 and 1 of 1 (mark 100%). That misses.", "Undoped oxides' soft modes at room temperature, in r²SCAN+rVV10, PBEsol and the LDA: 11 values are off by a mean 17%, 27% and 15%, or with signs −14%, −27% and −9% (mark 15%). That misses.", "Undoped oxides' lattice constants at room temperature, in r²SCAN+rVV10, PBEsol and the LDA: 12 values are off by a mean 0.2%, 0.3% and 1.2%, or with signs −0.2%, −0.3% and −1.2% (mark 0.5%). That passes.", "Undoped oxides' optical permittivity, which for the first method is PBEsol's on its structure, in r²SCAN+rVV10, PBEsol and the LDA: 7 values are off by a mean 15%, 16% and 15%, or with signs 15%, 16% and 15% (mark 10%). That misses.", "Undoped oxides' gaps, mostly optical ones, in HSE06, the dielectric-dependent hybrid, r²SCAN+rVV10, PBEsol and the LDA: 18 values are off by a mean 8%, 6%, 29%, 42% and 40%, or with signs −2.6%, 3.0%, −29%, −42% and −40% (mark 10%); 11 changes are off by 38%, 20%, 38%, 48% and 43% of their mean size (mark 50%); the sign is right in 10, 11, 10, 9 and 10 of 11 (mark 80%). That passes.", "A ferroelectric cell's permittivity is that of one frozen domain. So a dopant or strain that makes it more polar can lower it here, and yet raise it at room temperature, by bringing the Curie point nearer. No such permittivity has a check against measurements.", "A finer k-mesh moved a soft mode's force constant by up to 0.1 eV/Å² in rutile, anatase and SrTiO₃, which is about 3% of a permittivity of 100, and 30% of one of 1,000. Equivalent axes can differ by as much. Four cases were repeated whole on finer meshes, which moved their gaps by under 1%.", "In the first 63 repeats in Quantum ESPRESSO, with other potentials, PBEsol's 1/ε differed by a median 3%. Soft crystals differed more: KTaO₃'s permittivity was about 330 here and 2,500 there, and BaO's 109 and 75.", "A doped cell is one arrangement, and not an average over them. So the arrangement, and the cell's shape, can decide the sign of a change, and of a trend with the share.", "The learned potential slightly favours polar forms. Of the first 135 cells that were searched again from another seed, two ended lower, by 1 and 4 meV per formula unit. "], "doubts": ["Some of these results are doubtful; see the notes after them."], "static_permittivity_along_a_b_c": {"r²SCAN+rVV10": [62.8, 56.7, 63.1], "PBEsol": [73.8, 59.8, 74.1]}, "mean_static_permittivity": {"r²SCAN+rVV10": 60.9, "PBEsol": 69.2}, "principal_static_permittivities": {"r²SCAN+rVV10": [55.9, 58.5, 68.2], "PBEsol": [58.8, 67.6, 81.3]}, "optical_permittivity_along_a_b_c": {"PBEsol on the r²SCAN+rVV10 structure": [5.27, 5.23, 5.3], "PBEsol": [5.28, 5.23, 5.3]}, "along c (the most polarisable axis in PBEsol)": {"static_permittivity's_numerical_range": {"r²SCAN+rVV10": [59.9, 67.6], "PBEsol": [68.4, 83.9]}, "permittivity_between_fields_of_±1_MV_per_cm": {"r²SCAN+rVV10": 63.4, "PBEsol": 74.4}, "polarisation_gained_in_each_field_uC_per_cm2": {"r²SCAN+rVV10": [5.07, 5.98], "PBEsol": [5.74, 7.26]}, "energy_stored_in_each_field_J_per_cm3": {"r²SCAN+rVV10": [2.45, 3.07], "PBEsol": [2.74, 3.78]}}, "its_share_of_the_ions'_permittivity": {"r²SCAN+rVV10": [0.25, 0.13, 0.1], "PBEsol": [0.17, 0.15, 0.23]}, "the_cell's_lowest_and_highest_optical_vibration_per_cm": {"PBEsol": [58, 813]}, "gap_eV": {"r²SCAN+rVV10": 3.04, "PBEsol": 2.65, "HSE06": 4.18, "dielectric-dependent hybrid": 4.38}, "dielectric-dependent_hybrid's_share_of_exact_exchange": 0.19, "space_group": {"r²SCAN+rVV10": "P1, with a polar distortion", "PBEsol": "P1, with a polar distortion", "LDA": "P1, with a polar distortion"}, "a_b_c_A": {"r²SCAN+rVV10": [4.067, 4.069, 4.043], "PBEsol": [4.055, 4.06, 4.029]}, "angles_deg": {"r²SCAN+rVV10": [90.0, 90.1, 89.9], "PBEsol": [90.0, 90.1, 89.9]}, "volume_per_formula_unit_A3": {"r²SCAN+rVV10": 66.9, "PBEsol": 66.32}, "mean_polar_shift_of_Ti_along_a_b_c_A": {"r²SCAN+rVV10": [-0.069, 0.116, 0.063], "PBEsol": [-0.071, 0.124, 0.065]}, "polarisation_of_the_ions'_shifts_by_formal_charges_uC_per_cm2": {"r²SCAN+rVV10": 13.0, "PBEsol": 14.4}, "mean_angle_at_the_anions_that_join_octahedra_deg": {"r²SCAN+rVV10": 168.3, "PBEsol": 167.2}, "what_explains_them_in_r²SCAN+rVV10": {"by_element": {"Ba": {"mean_bond_A": 2.86, "shortest_bond_A": 2.661, "coordination": 11.2, "largest_shift_A": 0.12, "mean_PBEsol_born_charge_along_a_b_c_e": [2.73, 2.77, 2.69]}, "Sr": {"mean_bond_A": 2.777, "shortest_bond_A": 2.563, "coordination": 10.4, "largest_shift_A": 0.22, "mean_PBEsol_born_charge_along_a_b_c_e": [2.62, 2.56, 2.56]}, "Ti": {"mean_bond_A": 1.947, "shortest_bond_A": 1.821, "coordination": 5.2, "largest_shift_A": 0.2, "mean_PBEsol_born_charge_along_a_b_c_e": [5.89, 5.79, 6.1]}, "Zr": {"mean_bond_A": 2.081, "shortest_bond_A": 2.026, "coordination": 5.9, "largest_shift_A": 0.06, "mean_PBEsol_born_charge_along_a_b_c_e": [6.32, 6.24, 6.35]}, "O": {"largest_shift_A": 0.42, "mean_PBEsol_born_charge_along_a_b_c_e": [-2.93, -2.9, -2.95]}}, "framework's_bonds": {"ideal": 48, "lost": 0, "new": 0}, "valence_edge": {"over_the_mean_potential_at_the_oxygen_cores_eV": 121.86, "elements'_shares": {"O": 0.97}}, "conduction_edge": {"over_the_mean_potential_at_the_oxygen_cores_eV": 124.9, "elements'_shares": {"Ti": 0.81, "Zr": 0.09, "O": 0.08}}}, "changes": {"from": "perovskite BaTiO₃, stress-free", "1000 over the mean static permittivity": {"r²SCAN+rVV10": -4.1, "PBEsol": -3.5, "methods_agree_on_the_sign": "no"}, "the permittivity between fields of ±1 MV/cm along the most polarisable axis": {"r²SCAN+rVV10": 10.0, "PBEsol": 8.0, "methods_agree_on_the_sign": "no"}, "the gap, in eV": {"r²SCAN+rVV10": 0.29, "PBEsol": 0.33, "HSE06": 0.31, "dielectric-dependent hybrid": 0.5, "methods_agree_on_the_sign": "yes"}}, "r²SCAN+rVV10_structure": {"cell_A": [[8.134, 0.004, -0.006], [0.004, 8.137, -0.001], [-0.006, -0.001, 8.086]], "fractional_positions": {"Ba": "0.0052 0.0113 0.0015; 0.0075 0.0062 0.5006; 0.0018 0.4976 0.0034; 0.4965 0.0045 0.5014", "Sr": "0.0035 0.4996 0.5035; 0.4901 0.0206 0.0004; 0.4848 0.4967 0.0023; 0.4881 0.4965 0.5040", "Ti": "0.2402 0.2555 0.2621; 0.2510 0.2672 0.7592; 0.2518 0.7627 0.7510; 0.7316 0.2587 0.2518", "Zr": "0.2532 0.7508 0.2502; 0.7482 0.2523 0.7491; 0.7476 0.7520 0.2495; 0.7462 0.7474 0.7511", "O": "0.2566 0.2467 0.9921; 0.0145 0.2439 0.2517; 0.2684 0.0087 0.2474; 0.2566 0.2584 0.4943; 0.0103 0.2447 0.7437; 0.2596 0.9912 0.7475; 0.2795 0.7491 0.9918; 0.0020 0.7549 0.2282; 0.2485 0.4900 0.2420; 0.2285 0.7365 0.5077; 0.0097 0.7505 0.7707; 0.2464 0.4907 0.7521; 0.7482 0.2777 0.0066; 0.5053 0.2655 0.2451; 0.7350 0.0069 0.2197; 0.7482 0.2225 0.4898; 0.4916 0.2578 0.7497; 0.7347 0.9995 0.7820; 0.7200 0.7060 0.0003; 0.5003 0.7249 0.2816; 0.7666 0.4876 0.2822; 0.7741 0.7773 0.5003; 0.4899 0.7320 0.7245; 0.7585 0.4976 0.7074"}}, "notes_on_the_results": {"doubts": ["In the LDA a field of 1 MV/cm seems to switch the cell to another polarisation or form, which may even lie slightly lower, so the permittivity between the fields includes that jump, and may not be reversible.", "In r²SCAN+rVV10, PBEsol and the LDA the cell is polar, so its permittivity may be a frozen ferroelectric's, and far from that at room temperature."]}, "run_times": ["a search with the learned potential PET-MAD, 3 runs (20 to 40 atoms): 70 to 271 s each on 16 vCPUs (AMD EPYC).", "PBEsol relaxation in VASP, 4 runs (40 atoms): 277 to 673 s each on 32 vCPUs (AMD EPYC, Intel Xeon).", "PBEsol forces on displaced atoms in VASP, 13 runs (40 atoms): 1,467 to 3,088 s each on 32 vCPUs (AMD EPYC, Intel Xeon).", "r²SCAN+rVV10 relaxation in VASP, 2 runs (40 atoms): 783 to 1,547 s each on 32 vCPUs (AMD EPYC, Intel Xeon).", "PBEsol permittivity and Born charges by perturbation theory in VASP, 2 runs (40 atoms): 1,961 to 2,799 s each on 32 vCPUs (AMD EPYC).", "r²SCAN+rVV10 forces on displaced atoms in VASP, 7 runs (40 atoms): 1,114 to 1,975 s each on 32 vCPUs (AMD EPYC, Intel Xeon).", "r²SCAN+rVV10 relaxation under constant forces in VASP, 2 runs (40 atoms): 1,164 to 1,336 s each on 32 vCPUs (AMD EPYC, Intel Xeon).", "r²SCAN+rVV10 levels on a fine mesh in VASP (40 atoms): 1,216 s on 32 vCPUs (AMD EPYC).", "PBEsol relaxation under constant forces in VASP, 2 runs (40 atoms): 279 to 575 s each on 32 vCPUs (AMD EPYC, Intel Xeon).", "PBEsol levels on a fine mesh in VASP, 2 runs (40 atoms): 667 to 684 s each on 32 vCPUs (AMD EPYC, Intel Xeon).", "LDA relaxation in VASP (40 atoms): 504 s on 32 vCPUs (AMD EPYC).", "LDA forces on displaced atoms in VASP, 5 runs (40 atoms): 282 to 1,564 s each on 32 vCPUs (AMD EPYC, Intel Xeon).", "LDA permittivity and Born charges by perturbation theory in VASP (40 atoms): 1,482 s on 32 vCPUs (AMD EPYC).", "LDA relaxation under constant forces in VASP, 3 runs (40 atoms): 268 to 1,253 s each on 32 vCPUs (AMD EPYC).", "LDA levels on a fine mesh in VASP (40 atoms): 510 s on 32 vCPUs (Intel Xeon).", "HSE06 single point in VASP, 3 runs (20 to 40 atoms): 410 to 1,313 s each on 32 vCPUs (AMD EPYC, Intel Xeon).", "dielectric-dependent hybrid single point in VASP (40 atoms): 1,084 s on 32 vCPUs (Intel Xeon).", "PBEsol relaxation in VASP, 6 runs (20 atoms): 110 to 265 s each on 16 vCPUs (AMD EPYC, Intel Xeon).", "PBEsol forces on displaced atoms in VASP, 4 runs (20 atoms): 511 to 845 s each on 16 vCPUs (AMD EPYC, Intel Xeon).", "r²SCAN+rVV10 relaxation in VASP, 2 runs (20 atoms): 628 to 877 s each on 16 vCPUs (AMD EPYC).", "PBEsol permittivity and Born charges by perturbation theory in VASP, 2 runs (20 atoms): 721 to 1,120 s each on 16 vCPUs (AMD EPYC, Intel Xeon).", "r²SCAN+rVV10 forces on displaced atoms in VASP, 4 runs (20 atoms): 716 to 859 s each on 16 vCPUs (AMD EPYC, Intel Xeon).", "LDA relaxation in VASP, 2 runs (20 atoms): 174 to 265 s each on 16 vCPUs (AMD EPYC, Intel Xeon).", "LDA forces on displaced atoms in VASP, 3 runs (20 atoms): 176 to 689 s each on 16 vCPUs (AMD EPYC).", "PBEsol levels on a fine mesh in VASP, 2 runs (20 atoms): 223 to 291 s each on 16 vCPUs (AMD EPYC)."]}